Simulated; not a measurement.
{"formula": "Tl3PbNi2F9", "space_group": "P-3m1", "property": "refractive index and optical absorption", "method": {"name": "r²SCAN+U by independent particles, moved to HSE06's gap, without excitons, local fields, phonons or spin–orbit coupling", "program": "dft", "known_error": "We have no test on magnets, and in our tests on 54 other crystals with direct gaps over 1.2 eV, it missed the refractive index measured below the gap by 3% on average."}, "notes": ["In a magnet one shift for all transitions is crude, and those within an ion's own shell, which colour many such crystals, are missing. If p, d or f levels of Tl and Pb form a band edge, spin–orbit coupling mixes them, which can brighten a weak or forbidden transition, though not one that parity forbids, and can shrink the spread between polarisations.", "Spin–orbit coupling, which is left out, narrows the band gap by an estimated 0.27 eV, and may move the onsets by as much.", "The onsets share the error of HSE06's gap. In our tests on 44 magnetic insulators of 3d metals, HSE06 missed the measured gap, mostly an edge of absorption, by 0.7 eV on average, and was usually too wide.", "The remaining notes are on the crystal's structure and ground state.", "In our tests on five chlorides and bromides, the gap in r²SCAN with a U was up to 1.5 eV too narrow. We have tested no fluoride, whose gap may be several eV too narrow.", "With spin–orbit coupling a gap in r²SCAN+U is usually too narrow, so it needn't be nearer the real one than the gap without.", "r²SCAN+U can choose the wrong magnetic order, or give one to a crystal that really has none."], "caution": "The crystal's structure or ground state is in some doubt; see the notes after the results.", "values": {"refractive_index_at_long_wavelengths": 1.85, "electronic_permittivity": 3.41, "refractive_index_at_589_nm": 1.89, "birefringence_at_long_wavelengths": 0.002, "birefringence_at_589_nm": 0.001, "abbe_number": 30, "onset_of_direct_absorption_at_1_per_μm_eV": 4.88, "onset_above_band_gap_eV": 0.06, "onset_of_direct_absorption_at_10_per_μm_eV": 5.3, "direct_absorption_at_589_nm_per_μm": 0, "efficiency_of_an_ideal_solar_cell_0.5_μm_thick_by_direct_absorption_percent": 0.0}, "structure": {"cell": {"a": 5.964, "c": 7.774}, "sites": [["Tl", "1a", 0, 0, 0], ["Tl", "2d", "1/3", "2/3", 0.2915], ["Pb", "1b", 0, 0, 0.5], ["Ni", "2d", "1/3", "2/3", 0.851], ["F", "3e", 0.5, 0, 0], ["F", "6i", 0.1767, 0.8233, 0.7045]], "relaxed_in": "r²SCAN+U (U = 2.4 eV on Ni)", "starting_structure": "a calculated one from the Alexandria database"}, "ground_state": {"method": "r²SCAN+U", "program": "dft", "energy_above_hull_meV_per_atom": 27, "magnetic_order": "antiferromagnetic"}, "notes_on_the_results": {"notes": ["Every transition is moved up by 0.79 eV, which makes the least direct gap 4.85 eV, as in HSE06. The band gap in HSE06 is 4.82 eV, and without phonons nothing is absorbed between the two.", "The transition across r²SCAN+U's least direct gap, at H, is weak: its Kane energy 2|p|²/m is 0.66 eV, as a mean over polarisations (0.98 across c and 0.00 along c). The first transition at that point whose mean Kane energy is 1 eV or more lies 1.36 eV higher.", "Some polarisation reaches 1 per μm at 4.86 eV, and at 5.13 eV all of them do, a spread of 0.27 eV. By axis, it is first reached at 4.86 eV across c and 5.13 eV along c.", "Up to 12 eV, the mean ε₂, smoothed by 0.1 eV, has peaks of 3.2 at 5.7 eV, 4.6 at 7.1 eV and 4.8 at 8.9 eV.", "The remaining notes are on the crystal's structure and ground state.", "In rougher runs, whose k-points may differ, another magnetic order lies only 2.0 meV per Ni above the one that is given, and has a gap in r²SCAN+U that is about 0.3 eV narrower."]}, "run_times": {"this_property": ["HSE06 single point with band energies (15 atoms, 36 k-points, bands at 2 k-points, spin-polarised): 47 s on 16 vCPUs (AMD EPYC).", "r²SCAN+U single point with independent-particle optics (15 atoms, 240 k-points, 136 bands, k·p interpolation between the k-points, spin-polarised): 72 s on 16 vCPUs (Intel Xeon).", "r²SCAN+U single point with independent-particle optics (15 atoms, 240 k-points, 1 k-point for the optics, 38 empty bands, spin-polarised): 31 s on 16 vCPUs (Intel Xeon).", "Together these used 40 vCPU-minutes."]}}